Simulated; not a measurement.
{"formula": "YPd4CuAl2", "space_group": "R-3m", "property": "electric field gradients and quadrupole couplings", "method": {"name": "r²SCAN", "program": "dft", "known_error": "In our tests on 74 crystals, 83 quadrupole couplings of various elements lay typically 10% from the measured ones, and within 25% four times in five, though small ones can be far off."}, "caution": "Some of these results are doubtful; see the notes after them.", "values": {"sites": null}, "structure": {"cell": {"a": 4.279, "c": 24.623}, "sites": [["Y", "3a", 0, 0, 0], ["Pd", "6c", 0, 0, 0.1289], ["Pd", "6c", 0, 0, 0.3992], ["Cu", "3b", 0, 0, 0.5], ["Al", "6c", 0, 0, 0.2362]], "relaxed_in": "r²SCAN", "starting_structure": "a calculated one from the Alexandria database"}, "ground_state": {"method": "r²SCAN", "program": "dft", "energy_above_hull_meV_per_atom": 97, "magnetic_order": "none"}, "notes_on_the_results": {"notes": ["The gradients are for atoms at rest. Vzz is the tensor's principal value of largest size, in 10²¹ V/m², and η its asymmetry. C_Q is the size of eQVzz/h, for ⁶³Cu, which has spin 3/2 and Q = −220 mb (Stone, IAEA, INDC(NDS)-0833, 2021). A site's number counts its element's sites in the structure's order. None is given as a value, since a gradient at Cu didn't settle.", "The gradient at Cu didn't settle, since its Vzz of about +0.04 changes by 0.13 on a coarser mesh of k-points.", "Vzz at other sites: Y −4.35, Pd1 +3.30, Pd2 +2.04, Al +2.13.", "At another element's site that isn't called unsure, a coarser mesh of k-points may change the gradient by up to a quarter, or by 0.04 × 10²¹ V/m² where it is small."]}, "run_times": {"this_property": ["r²SCAN single point with electric field gradients, 2 runs (8 atoms): 13 s (1,728 k-points) and 18 s (3,200 k-points) on 16 vCPUs (Intel Xeon)."]}}